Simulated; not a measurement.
{"formula": "MgAl2O4", "space_group": "Fd-3m", "property": "a dopant's or impurity's charge states, levels and formation energy", "of": {"defect": "Sb on Mg's site"}, "series": ["Guests on Mg's site in MgAl2O4 (Fd-3m)", "Sb on Mg's site in different crystals"], "results": {"r²SCAN": {"method": {"name": "r²SCAN supercell at one k-point, searched from several starting structures in PBEsol, corrected for its size, and set against HSE06's band edges, with the energies of the states that are stable or nearly so from a larger supercell of 182 atoms", "program": "VASP 6.6.1 for the supercells and the alignment of the band edges, and our DFT code for the host's permittivities, gap in HSE06 and competing phases, with our own scripts for the search, the relaxations and the size correction", "known_error": "As it's run here, against 16 measured levels of s and p elements on a site (12 in Si or Ge), this method was 0.09 eV off on average, or 7% of the gap (34% at worst), where guessing mid-gap is 31% off. That passed our mark. It gave no value for 2 more. The tests of the method as it's run here weren't blind: the calculation, and our rules for which values count, were refined after results on those cases had been seen, though nothing was fitted to them. Formation energies were checked only for 8 interstitial 3d metals in Si, and were 0.43 eV (16%) from measured ones on average, and mostly too low.", "formation_energies": "They are VASP's, all raised by 0.04 eV, which is our DFT code's difference from it on single points at a charge of +1, each with its own elements. That is because VASP's PAW files here are lighter. At a charge of +3 the shifted energy still lies about 0.18 eV above our DFT code's."}, "values": {"host_band_gap_in_HSE06_eV": 7.18, "stable_charges": [3, 2, 1, 0, -1], "transition_levels": [{"charges": "+3/+2", "above_valence_band_eV": 2.23, "below_conduction_band_eV": 4.95}, {"charges": "+2/+1", "above_valence_band_eV": 2.78, "below_conduction_band_eV": 4.4}, {"charges": "+1/0", "above_valence_band_eV": 5.54, "below_conduction_band_eV": 1.65}, {"charges": "0/-1", "above_valence_band_eV": 6.35, "below_conduction_band_eV": 0.83}], "formation_energy_with_fermi_level_at_valence_band_top_eV": {"+3": -5.64, "+2": -3.41, "+1": -0.62, "0": 4.91, "-1": 11.27}, "formation_energy_with_fermi_level_in_mid_gap_eV": 2.97, "growth_for_these_energies": {"favours_the_defect": "most", "chemical_potentials_from_elements_at_0_K_eV": {"Sb": 0.0, "Mg": -3.83}, "in_equilibrium_with": ["elemental Sb", "solid Al₄Sb₂O₉ (structure by analogy)", "solid Al₂O₃ from the Materials Project"]}, "unpaired_electrons": {"+3": 0, "+2": 1, "+1": 0, "0": 1, "-1": 0}, "capture_of_a_carrier": {"charge_before": 2, "captures": "electron", "zero_phonon_line_eV": 4.4, "relaxation_energy_eV": 1.26, "mean_phonon_energy_meV": 90, "huang_rhys_factor": 13.9, "classical_barrier_to_nonradiative_capture_eV": 1.96, "emission_peak_if_radiative_eV": 3.14, "emission_width_at_300_K_eV": 0.82}}, "bader_charges": {"method": "Bader's partition of r²SCAN's density in our DFT code, on VASP's structures and spins, in units of e. They are usually much smaller than formal charges.", "by_the_cell's_charge": {"+3": {"guest": 2.93, "atom_that_it_replaces": 1.75, "nearest_neighbours": [{"element": "O", "count": 4, "mean_charge": -1.44, "in_the_perfect_crystal": -1.73}]}, "+2": {"guest": 2.43, "atom_that_it_replaces": 1.75, "nearest_neighbours": [{"element": "O", "count": 4, "mean_charge": -1.51, "in_the_perfect_crystal": -1.73}]}, "+1": {"guest": 2.01, "atom_that_it_replaces": 1.75, "nearest_neighbours": [{"element": "O", "count": 4, "mean_charge": -1.61, "in_the_perfect_crystal": -1.73}]}, "0": {"guest": 1.38, "atom_that_it_replaces": 1.75, "nearest_neighbours": [{"element": "O", "count": 4, "mean_charge": -1.65, "in_the_perfect_crystal": -1.73}]}, "−1": {"guest": 0.75, "atom_that_it_replaces": 1.75, "nearest_neighbours": [{"element": "O", "count": 3, "mean_charge": -1.66, "in_the_perfect_crystal": -1.73}]}}}, "second_code": {"method": "Our DFT code repeated the stable states in r²SCAN as single points on VASP's structures and spins, with its own PAW files and its own energies of the elements. It then searched each for a lower electronic state, with the spin free and the atoms held. The structures, the band edges, any change in a larger supercell and any hydrogen-like estimate are taken from the first calculation, so those aren't checked.", "levels_above_valence_band": {"(+3/+2)": {"VASP_eV": 2.23, "dft_eV": 2.35, "difference_as_percent_of_the_gap": 1.6}, "(+2/+1)": {"VASP_eV": 2.78, "dft_eV": 2.84, "difference_as_percent_of_the_gap": 0.8}, "(+1/0)": {"VASP_eV": 5.54, "dft_eV": 5.53, "difference_as_percent_of_the_gap": -0.1}, "(0/−1)": {"VASP_eV": 6.35, "dft_eV": 6.32, "difference_as_percent_of_the_gap": -0.4}}, "formation_energy_from_the_elements_in_mid_gap": {"VASP_eV": 6.76, "dft_eV": 6.8, "difference_as_percent": 0.6}, "search_by_charge": {"+3": "It found no state more than 0.05 eV lower.", "+2": "It found no state more than 0.05 eV lower.", "+1": "It found no state more than 0.05 eV lower.", "0": "It found no state more than 0.05 eV lower.", "−1": "It found no state more than 0.05 eV lower."}}, "g0w0": {"method": "Our DFT code ran G₀W₀ from r²SCAN, without spin–orbit coupling, on the host's own cell, with a k-mesh of 3×3×3, and on the defect's closed shells, with the supercell's 84 sites and one k-point. A closed shell's quasiparticle gives the level with the atoms held, and our own code corrects that for the cell's size, taking its charge as a point. VASP's energy of the relaxation that follows is added where an electron leaves, and subtracted where one arrives. A level that takes several electrons at once is the mean of its steps. These levels weren't converged in the cell's size or checked against measurements, and a d or f level can depend strongly on the functional from which G₀W₀ starts.", "host's_gap_eV": 8.76, "levels": {"(+3/+2)": {"r²SCAN's_level_as_percent_of_HSE06's_gap": 31, "G₀W₀'s_level_above_its_valence_band_eV": 2.98, "as_percent_of_its_gap": 34, "steps": [{"from_charge": 3, "to_charge": 2, "G₀W₀'s_level_with_the_atoms_held_eV": 4.32, "r²SCAN's_relaxation_energy_eV": 1.3, "change_in_a_larger_supercell_eV": -0.05}]}, "(+2/+1)": {"r²SCAN's_level_as_percent_of_HSE06's_gap": 39, "G₀W₀'s_level_above_its_valence_band_eV": 3.43, "as_percent_of_its_gap": 39, "steps": [{"from_charge": 1, "to_charge": 2, "G₀W₀'s_level_with_the_atoms_held_eV": 2.35, "r²SCAN's_relaxation_energy_eV": 1.15, "change_in_a_larger_supercell_eV": -0.07}]}, "(+1/0)": {"r²SCAN's_level_as_percent_of_HSE06's_gap": 77, "G₀W₀'s_level_above_its_valence_band_eV": 6.34, "as_percent_of_its_gap": 72, "steps": [{"from_charge": 1, "to_charge": 0, "G₀W₀'s_level_with_the_atoms_held_eV": 8.01, "r²SCAN's_relaxation_energy_eV": 1.62, "change_in_a_larger_supercell_eV": -0.06}]}, "(0/−1)": {"r²SCAN's_level_as_percent_of_HSE06's_gap": 88, "G₀W₀'s_level_above_its_valence_band_eV": 7.05, "as_percent_of_its_gap": 80, "steps": [{"from_charge": -1, "to_charge": 0, "G₀W₀'s_level_with_the_atoms_held_eV": 6.02, "r²SCAN's_relaxation_energy_eV": 1.08, "change_in_a_larger_supercell_eV": -0.04}]}}}}, "HSE06": {"method": {"name": "HSE06 supercell at one k-point, with the atoms relaxed from where r²SCAN left them after a search in PBEsol, and corrected for its size, with r²SCAN's changes of energy in a larger supercell of 182 atoms", "program": "Our DFT code, after the semilocal runs in VASP 6.6.1, with our own scripts for the search, the relaxations and the size correction", "known_error": "As it's run here, against 18 measured levels of s and p elements on a site (13 in Si or Ge), this method was 0.08 eV off on average, or 9% of the gap (36% at worst), and mostly too high, where guessing mid-gap is 32% off. That passed our mark. The tests of the method as it's run here weren't blind: the calculation, and our rules for which values count, were refined after results on those cases had been seen, though nothing was fitted to them."}, "values": {"host_band_gap_eV": 7.18, "stable_charges": [3, 2, 1, 0, -1], "transition_levels": [{"charges": "+3/+2", "above_valence_band_eV": 2.38, "below_conduction_band_eV": 4.81}, {"charges": "+2/+1", "above_valence_band_eV": 2.76, "below_conduction_band_eV": 4.42}, {"charges": "+1/0", "above_valence_band_eV": 5.4, "below_conduction_band_eV": 1.78}, {"charges": "0/-1", "above_valence_band_eV": 6.14, "below_conduction_band_eV": 1.04}], "capture_of_a_carrier": {"charge_before": 2, "captures": "electron", "zero_phonon_line_eV": 4.42, "relaxation_energy_eV": 1.31, "mean_phonon_energy_meV": 90, "huang_rhys_factor": 14.6, "classical_barrier_to_nonradiative_capture_eV": 1.84, "emission_peak_if_radiative_eV": 3.11, "emission_width_at_300_K_eV": 0.83}}}, "DD-RSH-CAM": {"method": {"name": "DD-RSH-CAM supercell at one k-point, with the atoms relaxed from where r²SCAN left them after a search in PBEsol, and corrected for its size, with r²SCAN's changes of energy in a larger supercell of 182 atoms", "program": "Our DFT code, after the semilocal runs in VASP 6.6.1, with our own scripts for the search, the relaxations and the size correction", "known_error": "As it's run here, against 16 measured levels of s and p elements on a site (13 in Si or Ge), this method was 0.10 eV off on average, or 10% of the gap (42% at worst), and mostly too high, where guessing mid-gap is 31% off. That passed our mark. It gave no value for 2 more. The tests of the method as it's run here weren't blind: the calculation, and our rules for which values count, were refined after results on those cases had been seen, though nothing was fitted to them."}, "values": {"host_band_gap_eV": 9.23, "stable_charges": [3, 2, 1, 0, -1], "transition_levels": [{"charges": "+3/+2", "above_valence_band_eV": 4.0, "below_conduction_band_eV": 5.24}, {"charges": "+2/+1", "above_valence_band_eV": 4.33, "below_conduction_band_eV": 4.91}, {"charges": "+1/0", "above_valence_band_eV": 6.69, "below_conduction_band_eV": 2.55}, {"charges": "0/-1", "above_valence_band_eV": 7.47, "below_conduction_band_eV": 1.76}], "capture_of_a_carrier": {"charge_before": 2, "captures": "electron", "zero_phonon_line_eV": 4.91, "relaxation_energy_eV": 1.42, "mean_phonon_energy_meV": 89, "huang_rhys_factor": 15.9, "classical_barrier_to_nonradiative_capture_eV": 2.15, "emission_peak_if_radiative_eV": 3.49, "emission_width_at_300_K_eV": 0.86}}}}, "agreement": "The functionals r²SCAN, HSE06 and DD-RSH-CAM agree that this defect can turn positive (a donor level) or negative (an acceptor level), and that it is stable at a charge of +3, +2, +1, 0 and −1. A level counts here however deep it is, and needn't dope the crystal. Of the levels that can be compared, (+3/+2) differs most: r²SCAN, HSE06 and DD-RSH-CAM put it 31%, 33% and 43% of the way up their gaps, and differ by 12% of the gap. These results aren't independent: the hybrids start from r²SCAN's structures and spins, or from each other's, and try no other charge, and r²SCAN takes HSE06's band edges.", "formation_energy_from_the_elements_in_mid_gap": {"about": "The guest comes from its element at 0 K, and any atom that it replaces returns to its own, so no compound limits their chemical potentials. The Fermi level is in the middle of HSE06's gap, and each method has its own lowest charge there. The elements have r²SCAN's structures and magnetic orders in each method, but for weak moments and moves worth under 0.05 eV, and any change that r²SCAN found in a larger supercell is added in each. Unless it's noted otherwise, the r²SCAN and rev-vdW-DF2 values are VASP's, shifted by our DFT code's difference from it on single points in r²SCAN. The HSE06 value comes from the same code and supercells as its levels, with no dispersion forces. The rev-vdW-DF2 value comes from single points in VASP on r²SCAN's structures and spins, at each charge within 0.5 eV of the lowest in r²SCAN. HSE06's and rev-vdW-DF2's formation energies haven't been checked against measurements.", "r²SCAN": {"program": "VASP, shifted towards our DFT code", "charge": 1, "energy_eV": 6.8}, "HSE06": {"program": "our DFT code", "charge": 1, "energy_eV": 6.84, "by_charge_with_fermi_level_at_valence_band_top_eV": {"+3": -1.89, "+2": 0.49, "+1": 3.25, "0": 8.65, "−1": 14.79}}, "rev-vdW-DF2": {"program": "VASP, shifted towards our DFT code", "charge": 1, "energy_eV": 6.44}, "agreement": {"on_the_sign": "they agree", "spread_eV": 0.4, "spread_as_percent_of_the_mean_size": 6}}, "explaining_quantities": {"about": "These are for the first supercell, and the charges that came out stable, except those whose energy is only an estimate. Each functional relaxes from the last one's structure, and stops once it's predicted to gain under 8 meV more (16 in r²SCAN, after its first step), so distances may be a few hundredths of an Å off its own minimum, or still the last one's. One k-point can split bonds that should be equal, by as much as 6% for a soft centre in a narrow gap, and so a splitting of that size doesn't show a real distortion. A guest's move off its site may be false too. Orbitals are Kohn–Sham ones at the supercell's one k-point, which misses the band edges, and count from that functional's own valence-band top with no correction for the cell's charge, so they aren't transition levels. The nearest atoms needn't all be bonded.", "host_band_edges_on_r²SCAN's_structure_with_the_mean_potentials_aligned": {"r²SCAN": {"valence_band_top_eV": 0.0, "conduction_band_bottom_eV": 6.2}, "HSE06": {"valence_band_top_eV": -0.86, "conduction_band_bottom_eV": 6.32}}, "host_static_permittivity_in_r²SCAN_principal_values": [8.0, 8.0, 8.0], "r²SCAN": {"moments_and_shares": "within VASP's atomic spheres", "nearest_atoms_of_the_replaced_atom_Å": {"O": [1.94, 1.94, 1.94, 1.94]}, "by_charge": {"+3": {"nearest_atoms_Å": {"O": [1.88, 1.88, 1.88, 1.88]}, "guest_off_its_site_Å": 0.0, "largest_move_of_a_host_atom_Å": 0.11, "the_cell's_moment_μB": 0, "highest_filled_orbital": {"eV": -0.1, "percent_on_the_guest": 0}, "lowest_empty_orbital": {"eV": 2.93, "percent_on_the_guest": 30}}, "+2": {"nearest_atoms_Å": {"O": [1.97, 1.98, 1.97, 1.98]}, "guest_off_its_site_Å": 0.0, "largest_move_of_a_host_atom_Å": 0.08, "the_cell's_moment_μB": 1, "moment_on_the_guest_μB": 0.21, "highest_filled_orbital": {"eV": 2.08, "percent_on_the_guest": 28}, "lowest_empty_orbital": {"eV": 3.03, "percent_on_the_guest": 29}}, "+1": {"no_atom_moved_in_this_functional": true, "nearest_atoms_Å": {"O": [2.07, 2.08, 2.08, 2.08]}, "guest_off_its_site_Å": 0.0, "largest_move_of_a_host_atom_Å": 0.14, "the_cell's_moment_μB": 0, "highest_filled_orbital": {"eV": 2.34, "percent_on_the_guest": 26}, "lowest_empty_orbital": {"eV": 5.92, "percent_on_the_guest": 50}}, "0": {"no_atom_moved_in_this_functional": true, "nearest_atoms_Å": {"O": [2.08, 2.08, 2.08, 2.44]}, "guest_off_its_site_Å": 0.36, "largest_move_of_a_host_atom_Å": 0.24, "the_cell's_moment_μB": 1, "moment_on_the_guest_μB": 0.34, "highest_filled_orbital": {"eV": 4.4, "percent_on_the_guest": 53}, "lowest_empty_orbital": {"eV": 5.79, "percent_on_the_guest": 54}}, "-1": {"nearest_atoms_Å": {"O": [2.1, 2.1, 2.11, 2.69]}, "guest_off_its_site_Å": 0.47, "largest_move_of_a_host_atom_Å": 0.28, "the_cell's_moment_μB": 0, "highest_filled_orbital": {"eV": 5.1, "percent_on_the_guest": 55}, "lowest_empty_orbital": {"eV": 6.97, "percent_on_the_guest": 23}}}}, "HSE06": {"moments_and_shares": "Hirshfeld's and Voronoi's, in our DFT code", "nearest_atoms_of_the_replaced_atom_Å": {"O": [1.94, 1.94, 1.94, 1.94]}, "by_charge": {"+3": {"nearest_atoms_Å": {"O": [1.86, 1.87, 1.87, 1.87]}, "guest_off_its_site_Å": 0.0, "largest_move_of_a_host_atom_Å": 0.12, "the_cell's_moment_μB": 0, "highest_filled_orbital": {"eV": -0.11, "percent_on_the_guest": 0}, "lowest_empty_orbital": {"eV": 4.41, "percent_on_the_guest": 32}}, "+2": {"nearest_atoms_Å": {"O": [1.97, 1.97, 1.97, 1.97]}, "guest_off_its_site_Å": 0.01, "largest_move_of_a_host_atom_Å": 0.08, "the_cell's_moment_μB": 1, "moment_on_the_guest_μB": 0.29, "highest_filled_orbital": {"eV": 2.57, "percent_on_the_guest": 31}, "lowest_empty_orbital": {"eV": 4.33, "percent_on_the_guest": 30}}, "+1": {"nearest_atoms_Å": {"O": [2.06, 2.07, 2.07, 2.07]}, "guest_off_its_site_Å": 0.01, "largest_move_of_a_host_atom_Å": 0.13, "the_cell's_moment_μB": 0, "highest_filled_orbital": {"eV": 2.74, "percent_on_the_guest": 28}, "lowest_empty_orbital": {"eV": 7.06, "percent_on_the_guest": 38}}, "0": {"nearest_atoms_Å": {"O": [2.07, 2.07, 2.07, 2.49]}, "guest_off_its_site_Å": 0.4, "largest_move_of_a_host_atom_Å": 0.23, "the_cell's_moment_μB": 1, "moment_on_the_guest_μB": 0.54, "highest_filled_orbital": {"eV": 4.61, "percent_on_the_guest": 47}, "lowest_empty_orbital": {"eV": 6.66, "percent_on_the_guest": 45}}, "-1": {"nearest_atoms_Å": {"O": [2.1, 2.1, 2.1, 2.69]}, "guest_off_its_site_Å": 0.49, "largest_move_of_a_host_atom_Å": 0.27, "the_cell's_moment_μB": 0, "highest_filled_orbital": {"eV": 5.42, "percent_on_the_guest": 47}, "lowest_empty_orbital": {"eV": 8.02, "percent_on_the_guest": 13}}}}, "DD-RSH-CAM": {"moments_and_shares": "Hirshfeld's and Voronoi's, in our DFT code", "nearest_atoms_of_the_replaced_atom_Å": {"O": [1.95, 1.95, 1.95, 1.95]}, "by_charge": {"+3": {"nearest_atoms_Å": {"O": [1.85, 1.85, 1.85, 1.85]}, "guest_off_its_site_Å": 0.0, "largest_move_of_a_host_atom_Å": 0.12, "the_cell's_moment_μB": 0, "highest_filled_orbital": {"eV": -0.12, "percent_on_the_guest": 0}, "lowest_empty_orbital": {"eV": 7.0, "percent_on_the_guest": 32}}, "+2": {"nearest_atoms_Å": {"O": [1.96, 1.96, 1.96, 1.96]}, "guest_off_its_site_Å": 0.01, "largest_move_of_a_host_atom_Å": 0.08, "the_cell's_moment_μB": 1, "moment_on_the_guest_μB": 0.28, "highest_filled_orbital": {"eV": 3.19, "percent_on_the_guest": 33}, "lowest_empty_orbital": {"eV": 6.88, "percent_on_the_guest": 31}}, "+1": {"nearest_atoms_Å": {"O": [2.07, 2.07, 2.07, 2.07]}, "guest_off_its_site_Å": 0.01, "largest_move_of_a_host_atom_Å": 0.13, "the_cell's_moment_μB": 0, "highest_filled_orbital": {"eV": 3.27, "percent_on_the_guest": 31}, "lowest_empty_orbital": {"eV": 9.19, "percent_on_the_guest": 38}}, "0": {"nearest_atoms_Å": {"O": [2.07, 2.07, 2.07, 2.52]}, "guest_off_its_site_Å": 0.39, "largest_move_of_a_host_atom_Å": 0.22, "the_cell's_moment_μB": 1, "moment_on_the_guest_μB": 0.56, "highest_filled_orbital": {"eV": 5.02, "percent_on_the_guest": 49}, "lowest_empty_orbital": {"eV": 8.78, "percent_on_the_guest": 46}}, "-1": {"nearest_atoms_Å": {"O": [2.1, 2.1, 2.1, 2.72]}, "guest_off_its_site_Å": 0.49, "largest_move_of_a_host_atom_Å": 0.29, "the_cell's_moment_μB": 0, "highest_filled_orbital": {"eV": 6.0, "percent_on_the_guest": 49}, "lowest_empty_orbital": {"eV": 10.15, "percent_on_the_guest": 10}}}}}, "structure": {"host": {"relaxed_in": "r²SCAN", "relaxed_by": "our DFT code", "origin_choice": 2, "cell": {"a": 8.085}, "sites": [["Mg", "8a", 0.125, 0.125, 0.125], ["Al", "16d", 0.5, 0.5, 0.5], ["O", "32e", 0.2636, 0.2636, 0.2636]], "starting_structure": "a measured one from the Crystallography Open Database"}, "defect_in_r²SCAN": {"supercell_vectors_Å": [[-8.085, -4.042, 4.042], [-4.042, 4.042, 8.085], [-4.042, 8.085, -4.042]], "the_16_nearest_atoms_from_the_guest_by_charge_Å": {"+3": [["O", 1.08, -1.1, -1.08], ["O", -1.08, -1.1, 1.09], ["O", 1.09, 1.09, 1.09], ["O", -1.09, 1.08, -1.09], ["O", 0.89, 0.88, -3.12], ["O", -3.12, 0.88, 0.89], ["O", -0.89, 3.12, 0.89], ["O", -3.12, -0.9, -0.89], ["O", 0.89, 3.12, -0.89], ["O", -0.89, -0.9, -3.12], ["O", 3.13, -0.88, 0.88], ["O", 0.88, -0.88, 3.13], ["O", -0.9, 0.9, 3.14], ["O", 3.14, 0.9, -0.9], ["O", -0.89, -3.16, -0.89], ["O", 0.9, -3.16, 0.9]], "+2": [["O", -1.14, 1.13, -1.14], ["O", 1.13, -1.15, -1.14], ["O", -1.14, -1.15, 1.13], ["O", 1.14, 1.14, 1.14], ["O", -3.13, 0.89, 0.89], ["O", 0.89, 0.89, -3.13], ["O", -0.89, 3.13, 0.89], ["O", 0.89, -0.89, 3.13], ["O", 0.89, 3.13, -0.89], ["O", 3.13, -0.89, 0.89], ["O", -0.9, 0.89, 3.13], ["O", 3.13, 0.89, -0.9], ["O", -3.13, -0.9, -0.89], ["O", -0.89, -0.9, -3.13], ["O", 0.9, -3.14, 0.89], ["O", -0.9, -3.14, -0.9]], "+1": [["O", 1.19, 1.2, 1.19], ["O", -1.21, -1.19, 1.2], ["O", -1.2, 1.21, -1.2], ["O", 1.2, -1.19, -1.21], ["O", 0.89, -3.12, 0.89], ["O", -0.89, -3.12, -0.89], ["O", 3.13, 0.89, -0.89], ["O", -0.89, 0.89, 3.13], ["O", 0.89, -0.89, 3.13], ["O", 3.13, -0.89, 0.89], ["O", -3.14, -0.89, -0.89], ["O", -0.89, -0.89, -3.14], ["O", -3.14, 0.9, 0.89], ["O", 0.89, 0.9, -3.14], ["O", 0.89, 3.14, -0.89], ["O", -0.89, 3.14, 0.89]], "0": [["O", 1.03, -1.0, -1.5], ["O", -1.5, -1.0, 1.03], ["O", 1.01, 1.52, 1.01], ["O", -1.4, 1.43, -1.4], ["Mg", 1.78, -1.76, 1.78], ["O", 0.68, -2.95, 0.68], ["O", 0.69, -0.67, 2.97], ["O", 2.97, -0.67, 0.69], ["Al", -1.25, -2.88, 0.84], ["Al", 0.84, -2.88, -1.25], ["Al", 2.89, -0.82, -1.25], ["Al", -1.25, -0.82, 2.89], ["Al", 2.88, 1.26, 0.83], ["Al", 0.83, 1.26, 2.88], ["O", -1.09, -2.9, -1.09], ["O", -1.09, 1.1, 2.92]], "-1": [["O", 1.01, -0.97, -1.57], ["O", -1.57, -0.97, 1.01], ["O", 0.96, 1.61, 0.96], ["O", -1.53, 1.59, -1.53], ["Mg", 1.65, -1.64, 1.65], ["O", 0.62, -2.94, 0.62], ["O", 0.64, -0.62, 2.98], ["O", 2.98, -0.62, 0.64], ["Al", -1.31, -2.81, 0.79], ["Al", 0.79, -2.81, -1.31], ["Al", 2.82, 1.32, 0.78], ["Al", 0.78, 1.32, 2.82], ["Al", 2.84, -0.76, -1.3], ["Al", -1.3, -0.76, 2.84], ["O", -1.15, -2.83, -1.15], ["O", -1.14, 1.16, 2.86]]}}}, "notes": {"on all the methods": ["Charges from +3 to −1 were calculated, in a supercell of 84 atoms whose images lie 9.9 Å apart. There, at one mean-value k-point, away from Γ, VASP relaxed 58 defect structures with PBEsol, and then, with r²SCAN, the best at each charge that the defect held. A relaxation stops, often at its first step in the second functional, once it is predicted to gain under 4 meV more in the first or 8 meV in the second (16 after its first step), and that gain is counted. One that runs out of steps may have up to 50 meV left. The size correction (after Kumagai and Oba) uses a static permittivity of 8.0. Of the structures in PBEsol, 36 began from random distortions, at charges of +3, +2, +1, 0 and −1. Where PBEsol left other forms near the best there, the lowest few were relaxed in r²SCAN too. Last, six in PBEsol began from the best structure of a nearby charge. That stage found no clearly lower state that is counted.", "Only the nearest neighbours are listed, so longer bonds may be left out.", "Every value leaves out spin–orbit coupling, which in r²SCAN hardly changes the host's gap.", "The host was relaxed with its symmetry kept. On a coarser k-mesh that both codes took, VASP's gap with the supercell's PAW files differs from our DFT code's in HSE06 by −0.018 eV (−0.3%), and in DD-RSH-CAM by −0.079 eV (−0.9%). The conduction-band bottom is set by our DFT code's gap, so depths below it from VASP's cells would change by as much against VASP's own.", "DD-RSH-CAM's share of exact exchange comes from the electronic permittivity in r²SCAN, and wasn't made self-consistent. Fitted to the screening in the random-phase approximation on r²SCAN's bands, its inverse range is 1.50 Å⁻¹.", "The search can still miss a lower structure. In 91 settled defects of a random sample, twelve further random starting structures at each charge that they held lowered the least energy at some Fermi level by over 0.1 eV in 11, in r²SCAN's first supercell. The median of those falls was 0.4 eV (17% of the gap), and the largest 1.9 eV. Counting unstable charges too, 27 of 424 states fell by over 0.1 eV. This record's values include no such further random structures.", "To scale any error here, 0.1 eV is 1.4% of this crystal's gap in HSE06. The tests and other runs of ours that the methods' notes cite mostly used earlier builds of the programs."], "on r²SCAN": ["Aligned by the mean electrostatic potential, HSE06's valence-band top lies 0.86 eV below r²SCAN's, and its conduction-band bottom 0.11 eV above r²SCAN's, whose gap is 6.20 eV with the supercell's settings. Unless it is said below, a deep level stays put while those edges move, so its depth changes by that edge's shift.", "With r²SCAN, VASP also relaxed the states that are stable or nearly so in a larger supercell, of 182 atoms whose images lie 12.8 Å apart, and corrected them likewise. That changed their energies by +0.11 eV at +3, +0.07 eV at +2, 0.00 eV at +1, −0.05 eV at 0 and −0.10 eV at −1. The results include those changes, while the structures and the relaxation that follows a capture are the first cell's. Any other charge takes the change of the nearest one that was repeated. Counting from the valence-band top, the first cell alone gave (+3/+2) at 2.28 eV; (+2/+1) at 2.85 eV; (+1/0) at 5.59 eV; (0/−1) at 6.39 eV.", "At a charge of +3, it has 4 O at 1.88 Å, where Mg had 4 O at 1.94 Å. At a charge of +2, with one unpaired electron and 91% of the atoms' spin on one Sb and four O, it has 4 O at 1.98 Å, where Mg had 4 O at 1.94 Å. At a charge of +1, it has 4 O at 2.08 Å, where Mg had 4 O at 1.94 Å. At a charge of 0, with one unpaired electron and 57% of the atoms' spin on one Sb, it has 4 O at 2.08 to 2.44 Å, where Mg had 4 O at 1.94 Å, and lies 0.4 Å off the site. At a charge of −1, it has 3 O at 2.11 Å, where Mg had 4 O at 1.94 Å (of which 1 O is now 2.69 Å away), and lies 0.5 Å off the site.", "At a charge of +2 the defect can capture an electron from the conduction-band bottom, which frees 4.40 eV. The atoms then move, by 1.1 amu^½ Å in mass-weighted distance, and give 1.26 eV to phonons, so the emission peaks at 3.14 eV. Of that relaxation, 0.43 eV is the correction for the cell's size, mostly for the ions' polarisation beyond it. The motion and its forces are only those within the cell. By the forces that set off that motion, the phonons' mean energy is 90 meV, and so the Huang–Rhys factor is 14. That makes the band 0.79 eV wide at half its height in the cold, and 0.82 eV at 300 K. The two states' parabolas cross 2.0 eV up, which is the classical barrier to capture without light. Any error in HSE06's gap passes into these energies. Stiff modes rule the phonons' mean energy, so the Huang–Rhys factor is a lower bound. In our tests of an earlier version of this method in GaN, emission peaks were 0.15 to 0.9 eV too low, or 4 to 26% of its gap.", "O₂ is taken as no richer than at 1000 K and 1 bar, and all else is at 0 K. With the Fermi level less than 1.88 eV above the valence-band top its energy is below zero, so it would form until it had pushed the Fermi level back.", "The size correction reaches 2.9 eV in the first supercell, so the energy at a charge of +3 is less sure. HSE06 often makes so wide a gap too narrow, by a few tenths of an eV or, in the widest, by over 2 eV, so levels may lie further from one edge or both than is given, and one just inside the true gap may be missed. The edges' error also passes into the formation energies of charged states, and of those with a shallow or localised carrier.", "The chemical potentials rest on energies at 0 K in r²SCAN, by our DFT code, of the elements, the host and any competing phases, each relaxed within its symmetry and searched for lower magnetic states in small cells. Those phases were picked from lists of known and predicted crystals by earlier calculations and learned potentials' estimates, so one may have been missed. Unmeasured cells that seem to be only the host with a little of the guest weren't counted.", "The potentials depend on a compound of which our lists have no measured structure. If it isn't really so stable, the defect would usually cost less."], "on HSE06": ["Our DFT code then relaxed the perfect cell and five of the defect's structures in HSE06, on the same lattice. The perfect cell's atoms hardly moved. The valence-band top and the gap of 7.18 eV are HSE06's by our DFT code for the crystal's own cell, whose atoms were relaxed likewise, but on a k-mesh and with its symmetry kept. That hardly changed the gap.", "At each structure's end our DFT code searched for a lower electronic state, with the net spin free. The atoms were held in that search, so it can miss a state that is lower only once they have moved. For the states that count it found none more than 0.03 eV lower.", "With r²SCAN, VASP also relaxed the states that are stable or nearly so in a larger supercell, of 182 atoms whose images lie 12.8 Å apart, and corrected them likewise. That changed their energies by +0.11 eV at +3, +0.07 eV at +2, 0.00 eV at +1, −0.05 eV at 0 and −0.10 eV at −1. HSE06 wasn't run in that cell, and its energies at those charges are given the same changes. Any other charge takes the change of the nearest one that was repeated.", "As the Fermi level rises through the gap, the defect's charge goes from +3 to +2, then +1, then 0, then −1. (+3/+2) lies 2.38 eV above the valence-band top and 4.81 eV below the conduction-band bottom. (+2/+1) lies 2.76 eV above the valence-band top and 4.42 eV below the conduction-band bottom. (+1/0) lies 5.40 eV above the valence-band top and 1.78 eV below the conduction-band bottom. (0/−1) lies 6.14 eV above the valence-band top and 1.04 eV below the conduction-band bottom.", "Counting from the valence-band top, the study from r²SCAN's energies, in the same gap, has (+3/+2) at 2.23 eV; (+2/+1) at 2.78 eV; (+1/0) at 5.54 eV; (0/−1) at 6.35 eV.", "At a charge of +3, it has 4 O at 1.87 Å, where Mg had 4 O at 1.94 Å. At a charge of +2, with one unpaired electron and 87% of the atoms' spin on one Sb and four O, it has 4 O at 1.97 Å, where Mg had 4 O at 1.94 Å. At a charge of +1, it has 4 O at 2.07 Å, where Mg had 4 O at 1.94 Å. At a charge of 0, with one unpaired electron and 54% of the atoms' spin on one Sb, it has 4 O at 2.07 to 2.49 Å, where Mg had 4 O at 1.94 Å, and lies 0.4 Å off the site. At a charge of −1, it has 3 O at 2.10 Å, where Mg had 4 O at 1.94 Å (of which 1 O is now 2.69 Å away), and lies 0.5 Å off the site.", "The defect's own relaxation in HSE06 gained 0.02 eV at +3, 0.01 eV at +2, 0.00 eV at +1, 0.01 eV at 0 and 0.01 eV at −1.", "At a charge of +2 the defect can capture an electron from the conduction-band bottom, which frees 4.42 eV. The atoms then move, by 1.2 amu^½ Å in mass-weighted distance, and give 1.31 eV to phonons, so the emission peaks at 3.11 eV. Of that relaxation, 0.43 eV is the correction for the cell's size, mostly for the ions' polarisation beyond it. The motion and its forces are only those within the cell. By the forces that set off that motion, the phonons' mean energy is 90 meV, and so the Huang–Rhys factor is 15. That makes the band 0.81 eV wide at half its height in the cold, and 0.83 eV at 300 K. The two states' parabolas cross 1.8 eV up, which is the classical barrier to capture without light. Any error in HSE06's gap passes into these energies. Stiff modes rule the phonons' mean energy, so the Huang–Rhys factor is a lower bound. This hybrid's light, as it's calculated here, wasn't checked against measurement.", "HSE06 often makes so wide a gap too narrow, by a few tenths of an eV or, in the widest, by over 2 eV, so levels may lie further from one edge or both than is given, and one just inside the true gap may be missed."], "on DD-RSH-CAM": ["Our DFT code then relaxed the perfect cell and five of the defect's structures in DD-RSH-CAM, on the same lattice. The perfect cell's atoms moved by up to 0.01 Å, which gained 0.05 eV, and the defect's structures were given the same moves beforehand. The valence-band top and the gap of 9.24 eV are DD-RSH-CAM's by our DFT code for the crystal's own cell, whose atoms were relaxed likewise, but on a k-mesh and with its symmetry kept. That narrowed the gap by 0.02 eV. DD-RSH-CAM's share of exact exchange falls from 100% at short range to 34% at long range, which is the inverse of the crystal's electronic permittivity, and is half way between at 0.3 Å.", "At each structure's end our DFT code searched for a lower electronic state, with the net spin free. The atoms were held in that search, so it can miss a state that is lower only once they have moved. For the states that count it found none more than 0.03 eV lower.", "With r²SCAN, VASP also relaxed the states that are stable or nearly so in a larger supercell, of 182 atoms whose images lie 12.8 Å apart, and corrected them likewise. That changed their energies by +0.11 eV at +3, +0.07 eV at +2, 0.00 eV at +1, −0.05 eV at 0 and −0.10 eV at −1. DD-RSH-CAM wasn't run in that cell, and its energies at those charges are given the same changes. Any other charge takes the change of the nearest one that was repeated.", "As the Fermi level rises through the gap, the defect's charge goes from +3 to +2, then +1, then 0, then −1. (+3/+2) lies 4.00 eV above the valence-band top and 5.24 eV below the conduction-band bottom. (+2/+1) lies 4.33 eV above the valence-band top and 4.91 eV below the conduction-band bottom. (+1/0) lies 6.69 eV above the valence-band top and 2.55 eV below the conduction-band bottom. (0/−1) lies 7.47 eV above the valence-band top and 1.76 eV below the conduction-band bottom.", "Counting from the valence-band top, the study from r²SCAN's energies, in HSE06's gap of 7.2 eV, has (+3/+2) at 2.23 eV; (+2/+1) at 2.78 eV; (+1/0) at 5.54 eV; (0/−1) at 6.35 eV. That puts (+3/+2) 4.95 eV, (+2/+1) 4.40 eV, (+1/0) 1.64 eV and (0/−1) 0.83 eV below HSE06's conduction-band bottom.", "At a charge of +3, it has 4 O at 1.85 Å, where Mg had 4 O at 1.95 Å. At a charge of +2, with one unpaired electron and 89% of the atoms' spin on one Sb and four O, it has 4 O at 1.96 Å, where Mg had 4 O at 1.95 Å. At a charge of +1, it has 4 O at 2.07 Å, where Mg had 4 O at 1.95 Å. At a charge of 0, with one unpaired electron and 56% of the atoms' spin on one Sb, it has 4 O at 2.07 to 2.52 Å, where Mg had 4 O at 1.95 Å, and lies 0.4 Å off the site. At a charge of −1, it has 3 O at 2.10 Å, where Mg had 4 O at 1.95 Å (of which 1 O is now 2.72 Å away), and lies 0.5 Å off the site.", "The defect's own relaxation in DD-RSH-CAM gained 0.11 eV at +3, 0.03 eV at +2, 0.02 eV at +1, 0.03 eV at 0 and 0.02 eV at −1.", "At a charge of +2 the defect can capture an electron from the conduction-band bottom, which frees 4.91 eV. The atoms then move, by 1.3 amu^½ Å in mass-weighted distance, and give 1.42 eV to phonons, so the emission peaks at 3.49 eV. Of that relaxation, 0.43 eV is the correction for the cell's size, mostly for the ions' polarisation beyond it. The motion and its forces are only those within the cell. By the forces that set off that motion, the phonons' mean energy is 89 meV, and so the Huang–Rhys factor is 16. That makes the band 0.84 eV wide at half its height in the cold, and 0.86 eV at 300 K. The two states' parabolas cross 2.2 eV up, which is the classical barrier to capture without light. Any error in DD-RSH-CAM's gap passes into these energies. Stiff modes rule the phonons' mean energy, so the Huang–Rhys factor is a lower bound. This hybrid's light, as it's calculated here, wasn't checked against measurement.", "In our tests on oxides of Zn, Cd or main-group metals, DD-RSH-CAM's gap was usually wider than the measured one, in nine of them by 0.7 eV on average. So this gap may be too wide, and levels may lie nearer one edge or both than is given."]}, "run_times": ["HSE06 single point, with a search for lower states, in our DFT code, 2 runs (84 atoms): 98 to 163 s each on 8 vCPUs (AMD EPYC).", "HSE06 relaxation, with a search for lower states, in our DFT code, 6 runs (84 atoms): 75 to 435 s each on 8 vCPUs (AMD EPYC).", "HSE06 band edges of the host in our DFT code (14 atoms): 12 s on 16 vCPUs (AMD EPYC).", "HSE06 relaxation of the host's own cell in our DFT code (14 atoms): 20 s on 8 vCPUs (AMD EPYC).", "HSE06 band edges of the host in our DFT code (14 atoms): 80 s on 8 vCPUs (Intel Xeon).", "DD-RSH-CAM single point, with a search for lower states, in our DFT code, 2 runs (84 atoms): 148 to 335 s each on 8 vCPUs (AMD EPYC).", "DD-RSH-CAM relaxation, with a search for lower states, in our DFT code, 6 runs (84 atoms): 305 to 2,345 s each on 8 vCPUs (AMD EPYC, Intel Xeon).", "DD-RSH-CAM band edges of the host in our DFT code (14 atoms): 18 s on 16 vCPUs (AMD EPYC).", "DD-RSH-CAM relaxation of the host's own cell in our DFT code (14 atoms): 108 s on 8 vCPUs (Intel Xeon).", "DD-RSH-CAM band edges of the host in our DFT code (14 atoms): 52 s on 8 vCPUs (AMD EPYC).", "HSE06 single point of a reference in our DFT code, 2 runs (2 atoms): 24 to 36 s each on 8 vCPUs (AMD EPYC).", "r²SCAN single point, with a search for lower states, in our DFT code, 6 runs (84 atoms): 34 to 116 s each on 8 vCPUs (AMD EPYC, Intel Xeon).", "r²SCAN single point of a reference in our DFT code, 2 runs (2 atoms): 4 to 5 s each on 8 vCPUs (AMD EPYC).", "G₀W₀ of the host in our DFT code (14 atoms): 7 s on 16 vCPUs (AMD EPYC).", "G₀W₀ of a doped supercell in our DFT code, 3 runs (84 atoms): 44 to 160 s each on 16 vCPUs (AMD EPYC)."]}